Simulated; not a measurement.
{"property": "adsorption energy", "adsorbate": "CH2F2", "adsorbate_name": "difluoromethane", "adsorbate_formula": "CH2F2", "surface": "bare Rh(111)", "series": ["Adsorption of the fluoromethanes on bare Rh(111), changing the number of F", "Adsorption of compounds of C on bare Rh(111), changing the ligands", "Adsorption of CH2F2 on the close-packed faces of bare metals, changing the metal"], "definition": "The energy of the slab with one adsorbate, less those of the relaxed clean slab and the free adsorbate, so that a negative one means binding. It has no zero-point, thermal or spin–orbit term.", "method": "Plane-wave PAW DFT, with a dipole correction and Gaussian smearing of 0.2 eV, extrapolated to none. r²SCAN+rVV10 relaxed the slabs at a cutoff of 570 eV with a shifted 2×2 mesh, and their energies are single points with a Γ-centred 3×3 mesh. rev-vdW-DF2 and vdW-DF2 each relaxed the lowest structure and its references again, with no search of its own (so a looser form may be lower in it) and with the slab scaled to its own lattice, at 510 eV (570 for vdW-DF2). The free adsorbate is in a box, at Γ with 0.01 eV of smearing. The DFT code's cutoffs are the middle of a smooth edge, and its single points have its search for lower electronic states. The slab's runs have no spin, though r²SCAN+rVV10 would lower the clean one's free energy at this smearing by 0.10 eV by making it magnetic, which is probably an artefact.", "slab": "The slab was cut from the bulk crystal, with 4 atomic layers. The lowest 2 are held at the bulk's places. Its cell has 64 Rh, and one adsorbate on one side, which is 1.01 per nm².", "search": "The learned potential PET-MAD with D3 and another learned potential proposed poses from 208 starts and 48 further moves. DFT took a few steps in 10 trials, and went on to relax 4. The search was for the whole molecule, and didn't look for its reactions, whose products may lie much lower. Starts were put in contact, so a barrier may lie between the gas and a structure here.", "known_errors": "Against 16 measured energies of NH₃ and small organic molecules on Cu, Ag, Au and Pt, r²SCAN+rVV10 failed our check. It missed them by 0.22 eV on average (31% of their mean), always binding too strongly, and changes between like cases by 0.22 eV (42%). The other methods' errors in the energies were 11% in rev-vdW-DF2, 34% in vdW-DF2 and 55% in RPBE (4 cases). None of those adsorbates had F. Against the RPA on its own structures, on Cu, Ru, Mo and TiN, r²SCAN+rVV10 bound molecules more strongly by 0.42 eV on average (44%, in 38 cases), and atoms and radicals by 0.45 eV (12%, in 17). rev-vdW-DF2 did so by 21% and 13%. In 70 random cases, two searches that were at least as thorough as this one differed by over 0.05 eV in five (by up to 1.2 eV, or about 50%), and in a sixth only one of them found a minimum with the molecule whole. So a lower structure is missed in a few per cent or more. In 25 cases, 1.3 to 2 times the area moved the energy by 0.02 eV on average (1%), and 0.19 at most. On ten metallic faces two more held layers moved CO's and O's energies by 0.06 eV on average (2%), and by 0.13 at most.", "adsorption_energy_eV": {"r²SCAN+rVV10": -0.36, "rev-vdW-DF2": -0.22, "vdW-DF2": -0.23}, "agreement": "The 3 functionals agree on the sign. They span 0.14 eV, or 39% of r²SCAN+rVV10's value.", "in_r²SCAN+rVV10": {"geometry": {"about": "A bond here is a distance within 0.4 Å of the sum of two covalent radii, or 0.3 Å with H.", "binding": "No atom of it is within bonding distance of the surface, and it has no ordinary hydrogen bond.", "pair_that_comes_nearest_to_a_bond_ang": {"adsorbate F to surface Rh": 2.82}, "height_of_its_lowest_F_over_the_outermost_Rh_ang": 2.82, "its_most_changed_bonds_free_and_adsorbed_ang": {"C–F": [[1.359, 1.365], [1.36, 1.365]], "C–H": [[1.092, 1.096], [1.092, 1.09]]}, "largest_move_in_the_slab_but_for_H_ang": {"Rh": 0.01}, "shortest_distance_to_its_periodic_images_ang": 8.51}, "parts_of_the_energy_eV": {"straining_the_slab": 0.0, "straining_the_adsorbate": 0.0, "joining_the_two_in_those_shapes": -0.36}, "rVV10's_term_within_the_whole_eV": -0.21, "bader_charges_e": {"net_on_the_adsorbate's_atoms": -0.04}, "dipole_of_the_free_adsorbate_debye": 1.88, "work_function_clean_and_covered_eV": [5.23, 4.64], "d_band_centre_of_the_clean_site_from_the_fermi_level_eV": {"Rh": -1.91}, "vibrations": {"about": "Harmonic and unscaled. The slab is fixed. Modes against the surface are rough, and those under 100 cm⁻¹ aren't listed.", "free_per_cm": [3103, 3029, 1525, 1446, 1267, 1182, 1109, 1067, 528], "adsorbed_per_cm": [3105, 2982, 1494, 1428, 1255, 1162, 1083, 1020, 523, 145], "change_of_zero_point_energy_on_adsorption_eV": 0.01}, "other_relaxed_structures": [{"binding": "Its F is near enough to the surface's Rh for a long or partial bond.", "closest_bonds": ["adsorbate F (which had bonds to 1 C) to surface Rh, 2.58 Å"], "energy_from_the_same_zero_eV": -0.31}], "structure": {"about": "In Å, from the slab's nearest atom, with z along the outward normal.", "cell_ang": [[10.714, 0.0, 0.0], [-5.357, 9.279, 0.0], [0.0, 0.0, 23.0]], "adsorbate": ["C -1.32 0.76 3.20", "H -1.23 0.71 4.29", "H -0.49 0.29 2.66", "F -1.38 2.07 2.83", "F -2.49 0.16 2.83"], "nearest_atoms_of_the_slab": ["Rh 0.00 0.00 0.00", "Rh -1.35 2.33 0.02", "Rh -2.69 0.00 0.02", "Rh 1.33 2.32 0.01", "Rh -1.34 -2.32 0.01", "Rh -4.03 2.33 0.00", "Rh -2.69 4.65 0.01", "Rh -5.37 0.00 0.01", "Rh -0.01 4.65 0.01", "Rh -4.03 -2.32 0.01"]}}, "as_the_other_functionals_relaxed_it": {"rev-vdW-DF2": {"lattice_longer_by_percent": 0.6, "distance_from_its_H_to_Rh_ang": 2.82}, "vdW-DF2": {"lattice_longer_by_percent": 4.3, "distance_from_its_F_to_Rh_ang": 3.2}}, "orbital_levels_from_the_vacuum_eV": {"about": "An empty level within 1.2 eV of the vacuum is left out.", "r²SCAN+rVV10": {"free_adsorbate": {"highest_filled": -8.54}}}, "runs_below": "They are those on the slab with its adsorbate, and any that ran out of memory. The references' had like inputs, and are left out with their warnings. The first steps were stopped after six on purpose, which the DFT code can call a failure.", "run_times": ["relaxations with a learned potential, and not DFT (69 atoms): 14 s on one shared H100.", "search for poses with the learned potential PET-MAD-S 1.6.0 and D3 (69 atoms): 1,157 s on 16 vCPUs (AMD EPYC).", "r²SCAN+rVV10 first steps from several poses in the DFT code, 3 runs (69 atoms): 475 to 2,246 s each on 8 vCPUs (AMD EPYC, Intel Xeon).", "r²SCAN+rVV10 relaxation, 3 runs (69 atoms): 110 to 346 s each on 8 vCPUs (AMD EPYC, Intel Xeon).", "r²SCAN+rVV10 forces at displaced structures, for vibrations, in the DFT code (69 atoms): 3,650 s on 8 vCPUs (Intel Xeon).", "r²SCAN+rVV10 single point, 2 runs (69 atoms): 293 to 759 s each on 8 vCPUs (AMD EPYC, Intel Xeon).", "rev-vdW-DF2 relaxation (69 atoms): 500 s on 8 vCPUs (Intel Xeon).", "rev-vdW-DF2 single point (69 atoms): 98 s on 8 vCPUs (AMD EPYC).", "vdW-DF2 relaxation (69 atoms): 214 s on 8 vCPUs (Intel Xeon).", "vdW-DF2 single point (69 atoms): 124 s on 8 vCPUs (AMD EPYC)."]}